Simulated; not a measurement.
{"formula": "Ti2FeRh2CuAl2", "space_group": "P-4m2", "property": "magnetic ordering temperature, exchange couplings and magnons", "method": {"name": "r²SCAN linear response, with a classical Monte Carlo", "program": "The DFT code and UppASD 6.0.2"}, "notes": ["The spins are turned slightly, with all the electrons free to relax, and the energy is mapped on E = −Σ J e·e over pairs of unit vectors, so a positive J favours parallel spins.", "The Curie–Weiss temperature is much rougher than an ordering temperature, and can have the wrong sign where couplings compete.", "A coupling's neighbours are the number of such pairs that an atom of its first site has, on average.", "The remaining notes are on the crystal's structure and ground state.", "r²SCAN puts the magnetic metals Cr, Fe and Co too low in energy beside many of their compounds, so one that has been made can seem unstable, most of all where that element is among its competing phases.", "r²SCAN can give a metal moments that are too large, or that the real one lacks, and can choose the wrong order."], "caution": "Some of these results are doubtful; see the notes after them.", "structure": {"cell": {"a": 4.24, "c": 6.038}, "sites": [["Ti", "2g", 0, 0.5, 0.2414], ["Fe", "1a", 0, 0, 0], ["Rh", "1b", 0.5, 0.5, 0], ["Rh", "1d", 0, 0, 0.5], ["Cu", "1c", 0.5, 0.5, 0.5], ["Al", "2g", 0, 0.5, 0.7509]], "relaxed_in": "r²SCAN", "starting_structure": "a calculated one from the Open Quantum Materials Database"}, "values": {"neel_temperature_K": 434, "mean_field_temperature_K": 554, "curie_weiss_temperature_K": 151, "model_keeps_the_order": true, "magnon_bandwidth_meV": 480, "fastest_magnon_speed_km_per_s": 91, "mean_spins_with_what_they_induce_μB": {"Fe": 0.97}, "chief_couplings": [{"pair": "Fe–Fe", "distance_Å": 4.24, "neighbours": 4, "spins": "opposed", "J_meV": -13.1}, {"pair": "Fe–Fe", "distance_Å": 6.0, "neighbours": 4, "spins": "parallel", "J_meV": 16.8}, {"pair": "Fe–Fe", "distance_Å": 6.04, "neighbours": 2, "spins": "parallel", "J_meV": 12.6}, {"pair": "Fe–Fe", "distance_Å": 7.38, "neighbours": 8, "spins": "opposed", "J_meV": -0.49}, {"pair": "Fe–Fe", "distance_Å": 8.51, "neighbours": 8, "spins": "parallel", "J_meV": -0.44}, {"pair": "Fe–Fe", "distance_Å": 9.48, "neighbours": 8, "spins": "opposed", "J_meV": 0.5}, {"pair": "Fe–Fe", "distance_Å": 12.08, "neighbours": 2, "spins": "parallel", "J_meV": 1.2}]}, "ground_state": {"method": "r²SCAN", "program": "dft", "energy_above_hull_meV_per_atom": 12, "magnetic_order": "antiferromagnetic"}, "notes_on_the_results": {"notes": ["In this calculation it is a metal.", "All of one atom's couplings add up to: Fe +143 meV. In such a sum each counts as positive where it favours this order. The model fades them out between 12 and 24 Å, and each sum is of the faded ones, though the chief couplings are given whole. In the model, parallel spins lie 52 meV per spin above this order, with the structure held.", "In the model this order is stable against every small turn, so no spiral, canting or other order lies lower.", "Moments this small change their size as they turn, which the model leaves out, so the temperatures may be wrong by a factor of two or more.", "The magnons are from linear spin-wave theory without anisotropy. The higher magnons would be broadened by the electrons' spin flips. The model holds these small moments at a fixed size, so its magnons may be far off.", "The response is on a k-mesh of 432 points, with a smearing of 0.1 eV.", "A metal's distant couplings converge slowly. In our test on 142 metals of up to 16 atoms, by the force theorem, a k-mesh 1.5 times as fine, with the couplings faded out by 36 Å, changed the mean-field temperature by a median 1%. It changed those stiffnesses and magnon speeds that we would give as values by a median 3%, and one in ten by over 14%, and it reversed the order's stability against small turns in 9 of the metals."]}, "run_times": {"this_property": ["r²SCAN single point (16 atoms, 5×5×5 k-mesh, spin-polarised, light settings): 25 s on 4 vCPUs (AMD EPYC).", "r²SCAN single point with exchange couplings (16 atoms, 432 k-points, spin-polarised): 6.3 min on 16 vCPUs (Intel Xeon).", "UppASD, classical Heisenberg Monte Carlo temperature scan with the model's ground state and spin waves (2 spins and 522 couplings per cell, supercells of some thousands of spins): 3.8 min on 2 vCPUs (AMD EPYC).", "Together these used 1.8 vCPU-hours."]}}